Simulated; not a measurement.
{"material": "amorphous SiO₂/largely crystalline HfO₂ with an oxide layer of 50% Sr and 50% Y", "family": "dipole layers between amorphous silica and largely crystalline hafnia", "design": {"dopant": "Sr", "codopant": "Y", "share": 50}, "added_cations_1e14_per_cm2": {"Sr": 3.63, "Y": 3.63}, "method": "Learned potentials made this structure. NEP89 quenched the two films, and PET-MAD relaxed them, and then, with every mass set to 25 u, melted the middle of the stack at 5000 K, held it at 3200 K for 4.5 ps, cooled it to 1400 K in 9 ps and then to 100 K, and relaxed it. r²SCAN at 500 eV (PAW, Γ point, dipole correction) then relaxed it for up to 12 steps, towards 0.12 eV/Å. Atoms tagged 0 stayed where the potentials put them, and those tagged 2 moved as one body. The undoped stacks' and crystalline oxides' values were calculated beforehand in the DFT code, with the same PAW files. A threshold shift is the vacuum step of a blank, which is the same stack with a layer of HfO₂, less this stack's.", "check_against_measurements": "This method missed its check: for six elements, differences between mean shifts were 0.32 V off, where 0.25 was allowed and predicting no change gives 0.44. That supports a large change's direction, and not its size. The other quantities are unchecked. Measured with Sr alone, in other stacks: the most negative of five caps of unknown dose (Kirsch et al., Applied Physics Letters, 2008), whose shifts were 0.25 to 0.6 V in size (Sivasubramani et al., VLSI Symposium 2007). Measured with Y alone, in other stacks: −0.14 V for 0.1 nm of its oxide, and −0.22 V for 0.7 nm (Zheng et al., IEEE Transactions on Electron Devices, 2022).", "limits": "There is no silicon channel, gate metal or fixed charge, and the layer was put at the interface by hand. The potentials have no explicit long-range electrostatics. PET-MAD's energies favour large dipoles more than r²SCAN's do, so it probably exaggerates differences between layers. The slab's free faces can set its gap. The melt's height is fixed by an assumed volume for each oxide, which the added thickness mostly repeats.", "note": "This is one small glass. Its step scatters from glass to glass by 0.6 to 1.2 V, depending on the layer, so only the mean of many is a prediction. A state's shares are as the DFT code divides it among the atoms, and another division would give other shares.", "zero_of_the_shifts": "The blank only adds HfO₂ to HfO₂, which should shift nothing, yet its vacuum step lies 0.26 ± 0.05 V from that of the stack with no layer, for an unknown cause. So the zero of these shifts is unsure by about that much, and those from the blank were mostly more negative than the measured ones.", "threshold_shift_of_all_cells_V": {"mean": -0.611, "standard_error": 0.078, "cells": 128, "mean_from_the_stack_with_no_layer": -0.346}, "r2SCAN": {"vacuum_step_hafnia_less_silica_eV": -2.4, "slab_gap_eV": 3.326, "highest_filled_state_shares": {"O": 0.94, "Si": 0.04, "Hf": 0.0, "Y": 0.0, "Sr": 0.02}, "lowest_empty_state_shares": {"O": 0.39, "Si": 0.0, "Hf": 0.61, "Y": 0.0, "Sr": 0.0}, "threshold_shift_V": 1.171, "largest_force_left_eV_per_angstrom": 0.103, "dopants": {"Sr": {"effective_coordination_number": 6.21, "oxygen_bond_angstrom": 2.577, "share_of_its_oxygens_on_Si": 0.56, "share_of_its_oxygens_on_Hf": 0.48}, "Y": {"effective_coordination_number": 4.58, "oxygen_bond_angstrom": 2.199, "share_of_its_oxygens_on_Si": 0.44, "share_of_its_oxygens_on_Hf": 0.61}}, "Si_O_Si_bridges": 43, "oxygens_on_one_Si": 10, "O_O_bonds": 0}, "structure_from_the_learned_potentials": {"cell_angstrom": [10.5, 10.5, 29.0], "elements": "O Si O O Si Si O O O O O Si O Si O Si O O Si O O O O Si Si O Si O Si O Si O O O Si Si O O Si O O O Si O Si O Si Si Si O O O Si Si O O O Si O O O O O O O Si O O O O O O O O O Hf Hf O O O O O O O O Hf O O O O O O O Hf O O O O O O Hf Hf O O O O Hf O Hf Hf O O O Hf Hf O O O O Hf O O O Hf O Hf O O O Hf Hf Hf O Hf O Hf O Hf Hf Hf Hf O O Hf O Y O O O Sr O O O O Sr O Sr Y Y Sr O Y", "tags": "100000110010011000101101101111001010101110010001001100001110001000001010212211122222122112221212211112211111122111121221112122222222221111221111111111111111111111", "positions_angstrom": [[8.39, 9.317, 9.549], [5.124, 1.172, 6.103], [5.323, 3.706, 8.441], [8.865, 1.651, 5.806], [7.66, 2.62, 6.325], [10.136, 1.412, 6.776], [6.312, 9.835, 11.15], [3.728, 0.278, 10.368], [8.237, 4.099, 6.073], [4.528, 6.225, 8.447], [1.892, 10.412, 12.543], [8.641, 9.618, 7.933], [7.549, 8.554, 5.081], [4.518, 1.227, 14.198], [2.034, 6.405, 11.319], [0.167, 6.698, 8.467], [8.772, 8.165, 7.231], [3.753, 8.69, 8.908], [2.844, 10.011, 9.312], [9.89, 0.076, 7.654], [10.21, 5.696, 12.307], [5.068, 1.146, 12.616], [0.75, 8.021, 7.671], [0.476, 6.836, 11.386], [0.776, 9.802, 11.559], [2.434, 0.303, 7.967], [7.239, 8.583, 10.53], [7.473, 7.568, 11.751], [3.479, 5.628, 11.239], [3.412, 4.544, 9.969], [5.025, 7.752, 8.492], [9.002, 6.321, 5.263], [3.98, 4.776, 12.551], [10.246, 2.674, 7.805], [9.105, 1.58, 11.625], [6.013, 2.256, 8.638], [1.227, 1.833, 9.949], [3.163, 4.462, 7.044], [10.464, 2.622, 9.449], [1.493, 3.824, 12.622], [6.016, 1.889, 10.212], [3.552, 1.296, 5.723], [1.809, 5.321, 6.742], [9.607, 2.902, 12.453], [9.44, 5.14, 6.291], [1.423, 5.681, 8.294], [2.34, 0.419, 6.357], [0.094, 4.09, 11.916], [8.935, 7.883, 5.622], [7.305, 10.165, 7.208], [1.48, 9.455, 10.127], [7.626, 1.319, 12.201], [4.047, 4.688, 8.436], [1.264, 8.144, 6.122], [5.156, 1.198, 7.741], [0.493, 4.634, 6.021], [6.285, 7.876, 9.446], [6.248, 0.909, 11.493], [9.078, 1.95, 10.055], [9.471, 5.82, 7.769], [0.996, 1.225, 5.951], [10.416, 8.448, 5.218], [0.328, 8.275, 12.139], [2.024, 6.709, 5.875], [6.22, 2.295, 5.613], [6.49, 9.203, 6.16], [7.465, 2.416, 7.929], [5.609, 8.139, 7.016], [10.274, 7.018, 9.966], [2.268, 9.375, 5.835], [0.008, 4.089, 10.273], [5.518, 10.246, 5.426], [4.482, 5.075, 23.869], [7.909, 8.433, 16.491], [6.966, 10.324, 22.101], [8.441, 3.324, 23.488], [10.11, 6.885, 19.73], [5.77, 5.02, 20.326], [1.184, 5.323, 15.47], [1.716, 3.321, 22.102], [4.484, 8.573, 23.865], [6.964, 3.325, 22.105], [9.689, 3.332, 21.901], [4.484, 1.574, 23.866], [0.46, 5.121, 20.343], [5.852, 5.075, 22.395], [4.442, 10.326, 21.908], [5.512, 1.932, 15.194], [5.506, 9.927, 17.897], [1.717, 6.821, 22.104], [2.042, 1.569, 23.916], [9.736, 1.576, 23.854], [6.014, 3.452, 17.883], [0.603, 5.071, 22.387], [0.111, 10.358, 18.098], [7.296, 8.575, 23.916], [2.041, 5.068, 23.917], [0.496, 1.638, 20.276], [5.678, 6.681, 18.04], [8.362, 7.319, 19.175], [1.839, 9.233, 18.495], [0.606, 8.57, 22.385], [4.438, 6.826, 21.91], [8.454, 4.532, 19.333], [2.899, 0.389, 19.136], [3.316, 5.317, 18.952], [9.532, 0.193, 19.81], [3.062, 1.983, 14.136], [4.984, 5.033, 16.815], [0.607, 1.57, 22.384], [7.297, 1.573, 23.915], [8.223, 1.106, 16.254], [5.818, 8.494, 20.215], [9.136, 9.999, 16.65], [3.778, 8.21, 15.446], [2.042, 8.572, 23.916], [3.314, 3.945, 16.612], [6.966, 6.824, 22.106], [1.719, 10.321, 22.099], [1.84, 5.323, 17.338], [8.464, 1.965, 19.65], [0.889, 7.077, 18.13], [9.735, 5.076, 23.861], [10.055, 3.416, 19.645], [9.737, 8.572, 23.856], [8.442, 6.822, 23.489], [4.437, 3.329, 21.91], [9.689, 6.825, 21.9], [7.295, 5.074, 23.919], [3.187, 3.32, 23.494], [8.443, 10.322, 23.486], [5.854, 1.573, 22.394], [9.692, 10.324, 21.9], [3.189, 10.32, 23.492], [0.33, 8.744, 20.21], [4.66, 10.196, 19.711], [3.498, 6.532, 16.487], [4.518, 6.657, 19.74], [3.188, 6.82, 23.494], [5.855, 8.574, 22.394], [6.865, 3.427, 19.686], [8.091, 10.003, 18.657], [0.86, 3.742, 18.179], [6.96, 8.314, 18.236], [9.955, 0.208, 11.794], [6.331, 1.357, 17.023], [2.277, 8.216, 14.267], [10.367, 9.646, 15.169], [5.116, 7.784, 14.046], [0.032, 7.28, 14.544], [3.362, 8.337, 19.483], [2.511, 9.398, 16.679], [4.11, 10.215, 14.627], [4.592, 6.783, 11.267], [3.009, 2.29, 11.352], [5.599, 1.571, 20.125], [2.979, 2.894, 19.647], [1.788, 10.465, 14.698], [5.922, 6.245, 12.972], [3.982, 9.024, 12.107], [5.51, 5.092, 14.986], [2.799, 4.203, 14.378]]}, "structure_after_r2SCAN": {"cell_angstrom": [10.5, 10.5, 29.0], "elements": "O Si O O Si Si O O O O O Si O Si O Si O O Si O O O O Si Si O Si O Si O Si O O O Si Si O O Si O O O Si O Si O Si Si Si O O O Si Si O O O Si O O O O O O O Si O O O O O O O O O Hf Hf O O O O O O O O Hf O O O O O O O Hf O O O O O O Hf Hf O O O O Hf O Hf Hf O O O Hf Hf O O O O Hf O O O Hf O Hf O O O Hf Hf Hf O Hf O Hf O Hf Hf Hf Hf O O Hf O Y O O O Sr O O O O Sr O Sr Y Y Sr O Y", "tags": "100000110010011000101101101111001010101110010001001100001110001000001010212211122222122112221212211112211111122111121221112122222222221111221111111111111111111111", "positions_angstrom": [[8.445, 9.355, 9.545], [5.124, 1.172, 6.103], [5.323, 3.706, 8.441], [8.865, 1.651, 5.806], [7.66, 2.62, 6.325], [10.136, 1.412, 6.776], [6.395, 9.85, 11.16], [3.816, 0.312, 10.306], [8.237, 4.099, 6.073], [4.528, 6.225, 8.447], [2.028, 10.495, 12.517], [8.641, 9.618, 7.933], [7.549, 8.554, 5.081], [4.808, 1.352, 14.123], [2.153, 6.453, 11.355], [0.167, 6.698, 8.467], [8.772, 8.165, 7.231], [3.753, 8.69, 8.908], [2.882, 10.036, 9.298], [9.89, 0.076, 7.654], [10.328, 5.722, 12.313], [5.177, 1.293, 12.519], [0.75, 8.021, 7.671], [0.582, 6.874, 11.398], [0.88, 9.85, 11.593], [2.434, 0.303, 7.967], [7.303, 8.614, 10.483], [7.647, 7.57, 11.638], [3.581, 5.635, 11.24], [3.434, 4.545, 9.984], [5.025, 7.752, 8.492], [9.002, 6.321, 5.263], [4.095, 4.806, 12.563], [10.246, 2.674, 7.805], [9.198, 1.61, 11.644], [6.013, 2.256, 8.638], [1.286, 1.846, 9.922], [3.163, 4.462, 7.044], [10.516, 2.633, 9.44], [1.573, 3.82, 12.635], [6.116, 1.901, 10.194], [3.552, 1.296, 5.723], [1.809, 5.321, 6.742], [9.664, 2.956, 12.458], [9.44, 5.14, 6.291], [1.423, 5.681, 8.294], [2.34, 0.419, 6.357], [0.181, 4.116, 11.912], [8.935, 7.883, 5.622], [7.305, 10.165, 7.208], [1.554, 9.481, 10.156], [7.722, 1.323, 12.212], [4.047, 4.688, 8.436], [1.264, 8.144, 6.122], [5.156, 1.198, 7.741], [0.493, 4.634, 6.021], [6.299, 7.941, 9.426], [6.363, 0.932, 11.463], [9.145, 1.966, 10.075], [9.471, 5.82, 7.769], [0.996, 1.225, 5.951], [10.416, 8.448, 5.218], [0.462, 8.31, 12.172], [2.024, 6.709, 5.875], [6.22, 2.295, 5.613], [6.49, 9.203, 6.16], [7.465, 2.416, 7.929], [5.609, 8.139, 7.016], [10.352, 7.035, 9.987], [2.268, 9.375, 5.835], [0.083, 4.098, 10.274], [5.518, 10.246, 5.426], [5.145, 5.372, 23.722], [8.449, 8.691, 16.381], [7.629, 10.621, 21.955], [9.104, 3.621, 23.342], [10.719, 7.171, 19.598], [6.434, 5.314, 20.181], [1.597, 5.545, 15.476], [2.379, 3.618, 21.956], [5.147, 8.87, 23.719], [7.626, 3.622, 21.959], [10.352, 3.63, 21.754], [5.147, 1.871, 23.72], [1.063, 5.41, 20.195], [6.514, 5.372, 22.249], [5.104, 10.623, 21.762], [5.87, 2.089, 15.024], [6.159, 10.219, 17.791], [2.379, 7.118, 21.958], [2.705, 1.866, 23.77], [10.399, 1.873, 23.708], [6.561, 3.706, 17.742], [1.266, 5.368, 22.241], [0.727, 10.667, 17.952], [7.959, 8.872, 23.77], [2.704, 5.366, 23.771], [1.156, 1.926, 20.141], [6.245, 6.937, 17.892], [8.966, 7.493, 19.003], [2.441, 9.508, 18.396], [1.269, 8.867, 22.239], [5.101, 7.123, 21.764], [9.07, 4.76, 19.077], [3.544, 0.661, 18.966], [3.897, 5.575, 18.893], [10.179, 0.485, 19.683], [3.319, 2.049, 14.184], [5.564, 5.279, 16.633], [1.269, 1.867, 22.238], [7.96, 1.87, 23.769], [8.743, 1.387, 16.179], [6.46, 8.767, 20.084], [9.646, 10.274, 16.601], [4.205, 8.347, 15.25], [2.705, 8.869, 23.77], [3.868, 4.2, 16.461], [7.628, 7.121, 21.96], [2.382, 10.619, 21.953], [2.436, 5.6, 17.266], [9.092, 2.221, 19.544], [1.489, 7.356, 18.015], [10.398, 5.373, 23.715], [10.67, 3.688, 19.51], [10.399, 8.87, 23.71], [9.105, 7.119, 23.343], [5.099, 3.626, 21.764], [10.352, 7.122, 21.754], [7.957, 5.371, 23.772], [3.85, 3.617, 23.348], [9.105, 10.62, 23.34], [6.516, 1.87, 22.248], [10.355, 10.622, 21.754], [3.852, 10.617, 23.346], [0.958, 9.033, 20.074], [5.29, 10.462, 19.575], [4.056, 6.733, 16.404], [5.123, 6.917, 19.6], [3.851, 7.117, 23.348], [6.517, 8.872, 22.248], [7.476, 3.699, 19.511], [8.749, 10.175, 18.605], [1.511, 3.961, 18.078], [7.549, 8.538, 18.129], [10.056, 0.246, 11.83], [6.808, 1.645, 16.821], [2.616, 8.324, 14.196], [10.775, 9.788, 15.103], [5.395, 7.885, 13.772], [0.317, 7.429, 14.605], [3.99, 8.623, 19.38], [3.032, 9.546, 16.573], [4.51, 10.323, 14.539], [4.727, 6.744, 11.176], [3.072, 2.287, 11.323], [6.236, 1.849, 19.982], [3.612, 3.142, 19.46], [2.172, 10.568, 14.665], [6.224, 6.287, 12.796], [4.052, 8.979, 11.949], [6.255, 5.368, 14.887], [2.936, 4.235, 14.332]]}, "run_times": ["melt and quench of 2 cells with the learned potential PET-MAD, 64 runs (162 atoms): 1,998 to 7,492 s each on 4 vCPUs (AMD EPYC, Intel Xeon).", "r²SCAN relaxation, 128 runs (162 atoms): 122 to 1,138 s each on 16 vCPUs (AMD EPYC, Intel Xeon).", "HSE06 single point, 4 runs (162 atoms): 464 to 1,174 s each on 16 vCPUs (AMD EPYC, Intel Xeon)."]}